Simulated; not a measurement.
{"formula": "Fe2NbV3(PO4)6", "space_group": "P1", "property": "surface energy and band edges", "of": {"face": "(1 2 1)", "terminations": ["half a plane of O, with NbVO2 at 0.32 Å beneath it as cut", "half a plane of O, with V2O2 at 0.30 Å beneath it as cut"]}, "method": {"name": "r²SCAN+U (U = 2.5 eV on Fe and 1 eV on V) on a slab", "program": "dft"}, "notes": ["The cut leaves half of one plane on each side, and a face that ends in a whole plane can have very different values.", "The slab's two sides differ, so its energy and stress are their means, and any pair of numbers is in the order of the terminations.", "In the slab, the orbitals that have a U started from the crystal's own filling. The free atoms were slightly shaken. The outer ions' other fillings weren't searched, and one may lie lower.", "The slab is bare and stoichiometric. A learned potential (PET-OMat) chose its cut and starting positions, from which r²SCAN+U relaxed it, with its middle held.", "The remaining notes are on the crystal's structure and ground state.", "In our tests on oxides, the gap in r²SCAN with a U missed measured ones by 0.5 eV on average, and was about as often too wide as too narrow.", "r²SCAN+U can choose the wrong magnetic order, or give one to a crystal that really has none.", "With a U, an order of the d orbitals can distort a crystal far more than it really does."], "caution": "Some of these results are doubtful; see the notes after them.", "values": {"mean_surface_energy_J_per_m2": null, "ionisation_energy_eV": null, "electron_affinity_eV": null}, "structure": {"cell": {"a": 8.447, "b": 8.586, "c": 8.601, "alpha": 60.08, "beta": 60.72, "gamma": 60.69}, "sites": [["Fe", "1a", 0, 0, 0], ["Fe", "1a", 0.4983, 0.5027, 0.5057], ["Nb", "1a", 0.3556, 0.3556, 0.3559], ["V", "1a", 0.1398, 0.1383, 0.1421], ["V", "1a", 0.6429, 0.6419, 0.6413], ["V", "1a", 0.8555, 0.8595, 0.8584], ["P", "1a", 0.0395, 0.7512, 0.461], ["P", "1a", 0.2445, 0.5429, 0.9509], ["P", "1a", 0.4546, 0.035, 0.7543], ["P", "1a", 0.5444, 0.9532, 0.2474], ["P", "1a", 0.7533, 0.459, 0.037], ["P", "1a", 0.9463, 0.2458, 0.5417], ["O", "1a", 0.0086, 0.8038, 0.6182], ["O", "1a", 0.0551, 0.9103, 0.2654], ["O", "1a", 0.0869, 0.736, 0.9463], ["O", "1a", 0.1105, 0.3178, 0.4909], ["O", "1a", 0.1835, 0.3842, 0.9949], ["O", "1a", 0.2433, 0.589, 0.4359], ["O", "1a", 0.2562, 0.0525, 0.9105], ["O", "1a", 0.3149, 0.491, 0.115], ["O", "1a", 0.3877, 0.9981, 0.1803], ["O", "1a", 0.4072, 0.5624, 0.7601], ["O", "1a", 0.4331, 0.2359, 0.5904], ["O", "1a", 0.4912, 0.1156, 0.3171], ["O", "1a", 0.4988, 0.8866, 0.6819], ["O", "1a", 0.5572, 0.7625, 0.4111], ["O", "1a", 0.5897, 0.4332, 0.2373], ["O", "1a", 0.6104, 0.0062, 0.8149], ["O", "1a", 0.6812, 0.4989, 0.887], ["O", "1a", 0.7402, 0.9496, 0.0918], ["O", "1a", 0.7523, 0.4068, 0.5594], ["O", "1a", 0.8078, 0.6166, 0.0086], ["O", "1a", 0.8906, 0.6757, 0.4991], ["O", "1a", 0.9104, 0.2627, 0.0573], ["O", "1a", 0.9443, 0.0877, 0.7354], ["O", "1a", 0.9919, 0.1842, 0.3858]], "relaxed_in": "r²SCAN+U (U = 2.5 eV on Fe and 1 eV on V)", "starting_structure": "a calculated one from the Materials Project", "slab": {"atoms": 108, "thickness_A": 12.9, "surface_cell": {"a": 8.62, "b": 12.06, "gamma": 90.7}}}, "ground_state": {"method": "r²SCAN+U", "program": "dft", "energy_above_hull_meV_per_atom": 24, "magnetic_order": "ferrimagnetic", "kind_of_order_is_decided_in_this_method": false}, "notes_on_the_results": {"notes": ["The slab, or the cell that it's set against, may not have kept the crystal's state of spins and orbitals, since the slab has under a quarter of that cell's gap. So its figures are unreliable, and none is given as a value.", "The cut breaks 5.8 V–O (2.01 to 2.11 Å), 3.8 Fe–O (2.18 to 2.29 Å) and 1.9 Nb–O (2.01 to 2.06 Å) bonds per nm², for the two new faces together.", "The remaining notes are on the crystal's structure and ground state.", "The crystal's relaxation began in space group R3 with 36 atoms in the primitive cell, and didn't keep that symmetry.", "The magnetic order is undecided, since the lowest states are too close to rank with confidence."], "on_the_method": {"known_error": "None applies, since it gives no value."}}, "run_times": {"this_property": ["The learned potential PET-OMat, first guess at the structure, which DFT may not use (36 atoms): 26 s on 4 vCPUs (AMD EPYC).", "The learned potential PET-OMat, screening and relaxations of candidate slabs, 5 runs: from 13 s (at most 96 atoms) to 16 min (at most 200 atoms, 9 faces) on 16 vCPUs (AMD EPYC), summing to 34 min.", "r²SCAN+U single point, 18 runs (spin-polarised): from 62 s (36 atoms, 36 k-points) to 70 min (108 atoms, 49 k-points, cell with vacuum) on 16 vCPUs, summing to 4.3 h.", "r²SCAN+U single point, 3 runs (180 atoms, 35 k-points, spin-polarised, cell with vacuum): 21 to 81 min each on 32 vCPUs (Intel Xeon), summing to 2.7 h.", "r²SCAN+U relaxation in a fixed cell, 11 runs (spin-polarised): from 2.3 min (36 atoms, 36 k-points, 6 steps) to 31 min (108 atoms, 25 k-points, cell with vacuum, 5 steps) on 16 vCPUs, summing to 2.2 h.", "r²SCAN+U relaxation in a fixed cell, 2 runs (spin-polarised): 20 min (36 atoms, 560 k-points, 8 steps) and 95 min (180 atoms, 15 k-points, cell with vacuum, 12 steps) on 32 vCPUs (Intel Xeon).", "r²SCAN+U single point with band energies, 2 runs (spin-polarised): 53 s (36 atoms, 3×3×3 k-mesh, bands at 1 k-point) and 11 min (108 atoms, 49 k-points, bands at 20 k-points, cell with vacuum) on 16 vCPUs.", "r²SCAN+U single point with band energies (180 atoms, 35 k-points, bands at 17 k-points, spin-polarised, cell with vacuum): 42 min on 32 vCPUs (Intel Xeon).", "HSE06 single point with band energies (36 atoms, 3×3×3 k-mesh, bands at 5 k-points, spin-polarised): 6.9 min on 32 vCPUs (Intel Xeon).", "HSE06 single point, with its SCF unconverged (72 atoms, 9 k-points, spin-polarised, cell with vacuum): 14 min on 32 vCPUs (Intel Xeon).", "HSE06 single point (72 atoms, 9 k-points, spin-polarised, cell with vacuum): 7.9 h on 32 vCPUs (Intel Xeon).", "Together these used 551 vCPU-hours.", "These runs were for 4 cuts of its faces together."]}}